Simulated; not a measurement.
{"formula": "Sc6Cu2Au", "space_group": "Immm", "property": "plasma frequency and Fermi velocity", "method": {"name": "r²SCAN", "program": "The DFT code and BoltzTraP2 26.3.1", "known_error": "In our tests on 28 metals, its plasma frequencies missed the measured ones by 13% in the median and were mostly too high, most of all in the magnets Fe and FeSn, at 1.7 and 2.6 times the measured."}, "notes": ["BoltzTraP2 interpolated the bands from 1879 irreducible k-points. The sums over the Fermi surface are at 300 K, without spin–orbit coupling. The plasma frequency is Drude's, unscreened. All electrons are taken to have one mean free path λ, which isn't calculated. Correlations that make electrons heavier are left out.", "These are the figures of the magnetic order that is given, and can change much with that order."], "caution": "The crystal's structure or ground state is in some doubt; see the notes after the results.", "values": {"plasma_frequency_eV": 1.82, "rms_fermi_velocity_1e5_m_per_s": 1.82, "resistivity_times_mean_free_path_1e-16_ohm_m2": 29.7, "lowest_plasma_frequency_eV": 1.66, "highest_plasma_frequency_eV": 1.94, "resistivity_times_mean_free_path_along_best_axis_1e-16_ohm_m2": 25.5, "resistivity_times_mean_free_path_along_worst_axis_1e-16_ohm_m2": 32.4, "spin_polarisation_of_current_percent": -2}, "structure": {"cell": {"a": 8.867, "b": 8.983, "c": 9.107}, "sites": [["Sc", "8l", 0, 0.2158, 0.1747], ["Sc", "8m", 0.299, 0, 0.2427], ["Sc", "8n", 0.3164, 0.2764, 0], ["Cu", "4e", 0.1386, 0, 0], ["Cu", "4i", 0, 0, 0.3714], ["Au", "2b", 0, 0.5, 0.5], ["Au", "2d", 0.5, 0, 0.5]], "relaxed_in": "r²SCAN", "starting_structure": "a calculated one from the Alexandria database"}, "ground_state": {"method": "r²SCAN", "program": "dft", "energy_above_hull_meV_per_atom": 51, "magnetic_order": "ferromagnetic", "kind_of_order_is_decided_in_this_method": false}, "notes_on_the_results": {"notes": ["The plasma frequency is 1.94 eV along b, 1.85 along a and 1.66 along c, with a root mean square of 1.82.", "The resistivity times λ is 25.5 × 10⁻¹⁶ Ω m² along b, 32.4 along a and 32.4 along c, with a harmonic mean of 29.7.", "The mean plasma frequency is 1.27 eV for the majority spin and 1.30 eV for the minority spin, which add in squares. In these sums the two spins have 0.39 and 0.38 states per eV and atom, with root-mean-square velocities of 1.79 and 1.85 × 10⁵ m/s. With one relaxation time, the current's spin polarisation is 2%, in favour of the minority spin.", "The remaining notes are on the crystal's structure and ground state.", "The magnetic order is undecided, since the lowest states are too close to rank with confidence. DFT often gives a metal weak moments that the real one lacks, so this one's may not be real."]}, "run_times": {"this_property": ["r²SCAN single point with band energies, 14 runs (18 atoms, 256 k-points, spin-polarised): from 47 s (bands at 102 k-points) to 3.6 min (bands at 320 k-points) on 16 vCPUs, summing to 25 min.", "BoltzTraP2, band interpolation and Boltzmann transport, 5 runs (18 atoms): from 5 s (23 bands, 46 irreducible k-points) to 24 s (24 bands, 1,879 irreducible k-points) on 4 vCPUs (AMD EPYC), summing to 50 s.", "Together these used 6.8 vCPU-hours."]}}